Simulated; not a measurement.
{"formula": "HgSnSe", "space_group": "R3m", "property": "Bader charges", "method": {"name": "r²SCAN+rVV10, with Bader's analysis of the density", "program": "our DFT code", "known_error": "In our tests on over 100 crystals, our DFT code's and VASP's mean charges of an element differed by 0.01 e in the median, and by about 0.3 e at most, in perchlorates, where our DFT code's match a calculation with all the electrons."}, "notes": ["A Bader charge is not an oxidation state: in a salt it's usually smaller, and in an alloy it also counts how the atoms share the space.", "Our own script averages the atoms' charges, and gives any maximum of the density on a bond between two like atoms of a non-metal or metalloid to those atoms.", "The values leave out spin–orbit coupling.", "The remaining notes are on the crystal's structure and ground state.", "The gap in r²SCAN+rVV10 is typically 20 to 30% too narrow, by our tests."], "values": {"mean_charges_e": {"Hg": -0.02, "Sn": 0.75, "Se": -0.73}, "mean_basin_volumes_Å3": {"Hg": 42.4, "Sn": 30.8, "Se": 32.3}}, "structure": {"cell": {"a": 3.761, "c": 25.84}, "sites": [["Hg", "3a", 0, 0, 0], ["Sn", "3a", 0, 0, 0.1428], ["Se", "3a", 0, 0, 0.8714]], "relaxed_in": "r²SCAN+rVV10", "starting_structure": "a calculated one from the Alexandria database"}, "ground_state": {"method": "r²SCAN+rVV10", "program": "our DFT code", "energy_above_hull_meV_per_atom": 193, "magnetic_order": "none"}, "notes_on_the_results": {"notes": ["The remaining notes are on the crystal's structure and ground state.", "Another structure of this formula, one from Alexandria in space group Cmme, lies 150 meV per atom below the crystal."]}, "run_times": {"this_property": ["Our DFT code, r²SCAN+rVV10 single point with Bader charges (3 atoms, 432 k-points): 11 s on 4 vCPUs (AMD EPYC)."]}}